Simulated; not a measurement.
{"formula": "SrY2O4", "space_group": "Pnma", "property": "vacancy", "of": {"defect": "Y vacancy", "site": ["Y", "4c", 0.0769, 0.25, 0.3879], "ends_as": "Sr on Y's site beside a vacancy of Sr", "charge": 0}, "method": {"name": "r²SCAN supercell, relaxed in a fixed cell", "program": "dft", "known_error": "In 25 pure metals the vacancy's energy was 0.3 eV from the measured one on average and up to 1.1 eV off, and five vacancies other than O's in compounds with a gap were 0.2 to 1.1 eV too low; no alloy or metallic compound was checked, and of magnetic compounds only two oxides, whose O vacancies were 0.3 and 0.9 eV too high."}, "notes": ["It is in a supercell of 84 atoms that repeats every 10.1 Å.", "In the compound the chemical potential of Y is at most its element's, and wherever it is lower, the vacancy costs less by as much.", "Only the neutral defect was calculated, though in a crystal with a gap a charged one may cost less.", "An element's sites are numbered in the order in which the structure lists them.", "The remaining notes are on the crystal's structure and ground state.", "The gap in r²SCAN is typically 20 to 30% too narrow, by our tests."], "caution": "Some of these results are doubtful; see the notes after them.", "structure": {"cell": {"a": 10.072, "b": 3.409, "c": 11.92}, "sites": [["Sr", "4c", 0.2472, 0.25, 0.1496], ["Y", "4c", 0.0769, 0.25, 0.3879], ["Y", "4c", 0.0771, 0.25, 0.8895], ["O", "4c", 0.075, 0.25, 0.5773], ["O", "4c", 0.2886, 0.25, 0.8249], ["O", "4c", 0.3742, 0.25, 0.5199], ["O", "4c", 0.4853, 0.25, 0.2839]], "relaxed_in": "r²SCAN", "starting_structure": "a measured one from the Crystallography Open Database"}, "values": {"formation_energy_with_its_atom_put_in_its_element_eV": 12.96, "the_same_with_no_atom_moved_eV": 14.9, "element_as": "hcp Y (space group P6_3/mmc, ferromagnetic in r²SCAN, unlike the real metal; the moments lower that metal by about 40 meV per Y atom)", "change_of_net_moment_muB": null}, "ground_state": {"method": "r²SCAN", "program": "dft", "energy_above_hull_meV_per_atom": 0, "magnetic_order": "none"}, "notes_on_the_results": {"notes": ["Of the sites that DFT relaxed, the cheapest is Y1.", "Relaxing moves the nearest atoms: 6 O by 0.10 to 0.26 Å outwards. One Sr atom moves into the empty site and leaves its own, so the defect is an antisite beside a vacancy of Sr. The distances that shorten by 0.4 Å or more, to under 3.6 Å, are 1 Sr–Sr from 5.58 to 3.44 Å, 2 Sr–Y from 4.76 to 3.44 Å, 1 O–Sr from 5.39 to 2.53 Å, 2 O–Sr from 4.90 to 2.62 Å and 1 O–Sr from 4.60 to 3.30 Å.", "It has no moment in this cell, where both spins share an odd number of electrons equally, though a lone vacancy would have at least one unpaired. A state with 2.7 μB lies 0.16 eV lower in this cell. It was set aside, since it lies higher once each has its estimated correction for band filling. That estimate is rough for such a vacancy, so its moment is unsure. The crystal's gap in r²SCAN is 4.29 eV, and the vacancy leaves 3.0 holes in the valence band or near it. Electrons or holes crowd the band of so small a cell, and an estimate of that, 0.52 eV, has been taken off the energy. Even so, the vacancy's energy can lie 0.5 eV from a lone one's.", "Many real oxides, nitrides and halides trap a hole on one or two anions beside a cation's vacancy, and a functional without exact exchange tends to spread it. So such a vacancy's empty levels may lie much deeper in the gap, and nothing here shows that it is a shallow acceptor.", "A learned potential (PET-OMat) gave DFT its first guesses. It also pushed the atoms around this vacancy to look for other minima, and the lowest that it reached in that way led DFT to a higher form. Eight further starting structures for DFT had a new bond between two of the vacancy's anions. Those gave no clearly lower form. The potential also relaxed nearby atoms of other elements into the empty site. Only its lowest result was a further starting structure for DFT, with one Sr moved in from 3.3 Å away. That led to the lowest form. No run began with a new bond between the anions around the site that the Sr left, which might lower the form with the moved Sr. A form with the site still empty could persist behind a barrier, which wasn't calculated. Such a starting structure might lower another site too. Such a search can miss a still lower form. Also relaxed: Y1 from a pushed guess, 0.14 eV higher, but 0.38 eV lower without our estimates for crowded bands (its largest move is O's 1.70 Å and its shortest new contact is O–O at 1.38 Å); Y1 from its first guess, 0.31 eV higher, but 0.19 eV lower without our estimates for crowded bands (its largest move is Sr's 0.54 Å); Y1 from a starting structure with bonded anions, 0.46 eV higher (its largest move is O's 0.95 Å and its shortest new contact is O–O at 1.35 Å); Y2 from a starting structure with bonded anions, 0.70 eV higher; Y2 from its first guess, 0.76 eV higher; Y1 from a starting structure with bonded anions, 0.77 eV higher; Y2 from a starting structure with bonded anions, 0.78 eV higher; Y2 from a starting structure with bonded anions, 0.84 eV higher; Y1 from a starting structure with bonded anions, 0.88 eV higher; Y2 from a starting structure with bonded anions, 1.51 eV higher. Part of that comparison is only on the relaxation's coarser k-points."]}, "run_times": {"this_property": ["The learned potential PET-OMat, relaxations of a supercell with a vacancy (83 atoms, 2 defect positions): 65 s on 16 vCPUs (AMD EPYC).", "r²SCAN relaxation in a fixed cell, 26 runs (83 atoms, 4 k-points): from 23 s (7 steps) to 2.9 min (spin-polarised, 15 steps) on 16 vCPUs (AMD EPYC), summing to 35 min.", "r²SCAN relaxation in a fixed cell, 3 runs (4 k-points): from 1.9 min (83 atoms, 4 steps) to 5.5 min (83 atoms, spin-polarised, 8 steps) on 4 vCPUs (Intel Xeon), summing to 9.8 min.", "r²SCAN single point, 33 runs: from 9 s (28 atoms, 81 k-points) to 3.7 min (83 atoms, 3×3×3 k-mesh, spin-polarised) on 16 vCPUs, summing to 24 min.", "r²SCAN single point, 6 runs: from 10 s (28 atoms, 12 k-points) to 11 min (83 atoms, 3×3×3 k-mesh) on 4 vCPUs, summing to 18 min.", "Together these used 18 vCPU-hours.", "Its runs, timed or not, include those on the perfect crystal, but not any shared ones behind its element's energy.", "Besides those, the learned potential PET-OMat, relaxations with an atom of another element moved into the empty site: 10 min on 16 vCPUs (Intel Xeon), for 64 vacancies at once."]}}